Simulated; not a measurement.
{"formula": "Ce8Sb2S15", "space_group": "I4_1cd", "property": "a calculation that gave no result", "of": "relaxed structure and ground state", "method": {"name": "r²SCANh", "program": "dft", "in_general": "The crystal is relaxed with density functional theory in a plane-wave PAW code, using r²SCANh, a hybrid of r²SCAN with a tenth of exact exchange, with spin. DFT starts from a learned potential's guess (PET-MAD or PET-OMat) where that lies near the starting structure, and from the starting structure too where the guess goes far. A few collinear magnetic orders are tried wherever a moment survives, and the relaxation keeps the starting symmetry unless such an order lowers it. All this is at 0 K, for perfectly ordered crystals, without zero-point energy, spin–orbit coupling, a Hubbard U or long-range dispersion forces. Here r²SCAN relaxes each crystal first and searches its magnetic orders. r²SCANh then relaxes it again on a coarser k-mesh, and its energy is corrected to the usual mesh by the change that r²SCAN shows between the two. That leaves an error of about 2 meV per atom in an insulator, and up to 20 in a metal. Where both functionals give a crystal no moments and a gap of over 0.15 eV, and r²SCAN shows that the coarser mesh displaces its structure, that is corrected in the same way."}, "notes": ["Its times may leave out other runs that it had begun."], "structure": {"relaxed_in": null, "starting_structure": "a measured one from the Crystallography Open Database", "before_relaxation": {"space_group": "I4_1cd", "cell": {"a": 15.787, "c": 19.799}, "sites": [["Ce", "16b", 0.0189, 0.1498, 0], ["Ce", "16b", 0.0196, 0.3455, 0.8804], ["Ce", "16b", 0.1383, 0.2067, 0.248], ["Ce", "16b", 0.1424, 0.3506, 0.0671], ["Sb", "16b", 0.1028, 0.2844, 0.6651], ["S", "8a", 0, 0, 0.0689], ["S", "16b", 0.0235, 0.1714, 0.3612], ["S", "16b", 0.0267, 0.3267, 0.5164], ["S", "16b", 0.0367, 0.3487, 0.1914], ["S", "16b", 0.038, 0.1475, 0.6945], ["S", "16b", 0.1569, 0.1666, 0.1011], ["S", "16b", 0.1589, 0.2464, 0.9411], ["S", "16b", 0.1606, 0.3267, 0.7778]]}}, "notes_on_the_results": {"notes": ["The electrons did not reach self-consistency."]}, "run_times": {"this_calculation": ["The learned potential PET-MAD, first guess at the structure, which DFT may not use (100 atoms): 19 s on 4 vCPUs (AMD EPYC).", "r²SCAN single point, with its SCF unconverged, 134 runs (100 atoms, spin-polarised): from 13 min (2×2×2 k-mesh, light settings) to 3.6 h (32 k-points) on 16 vCPUs, summing to 127 h.", "r²SCAN single point, 44 runs (100 atoms, spin-polarised): from 1.8 h to 9.6 h (both of those: 2×2×2 k-mesh, light settings) on 32 vCPUs, summing to 171 h.", "r²SCAN single point (100 atoms, 2×2×2 k-mesh, light settings): 9.2 min on 16 vCPUs (Intel Xeon).", "r²SCAN relaxation, with its SCF unconverged (100 atoms, 2×2×2 k-mesh, spin-polarised): 26 min on 16 vCPUs (AMD EPYC).", "r²SCAN relaxation (100 atoms, 2×2×2 k-mesh, spin-polarised, 8 steps): 3.6 h on 32 vCPUs (AMD EPYC).", "r²SCAN single point, out of memory, 47 runs (100 atoms, 2×2×2 k-mesh, spin-polarised, light settings): 2 to 4 s each on 32 vCPUs, summing to 2.3 min.", "r²SCANh single point, with its SCF unconverged, 8 runs (100 atoms, 1 k-point, spin-polarised): 5.9 to 19 min each on 32 vCPUs, summing to 1.7 h.", "PBEsol+U single point, with its SCF unconverged, 5 runs (100 atoms, 1 k-point, spin-polarised): 31 min to 1.8 h each on 16 vCPUs (Intel Xeon), summing to 5.1 h.", "PBEsol+U single point, stopped by an error (100 atoms, 1 k-point, spin-polarised): 76 min on 16 vCPUs (Intel Xeon).", "Together these used 7797 vCPU-hours."]}}